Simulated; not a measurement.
{"series": "F on As's site in AlAs, at each charge, as a scatterer of heat", "what_changes": "the charge", "about": "These values are gathered from the members' own records, and the series may have further members that aren't given here. A pair of members is compared in the methods that have both. The methods disagree on it if two put it in opposite orders, each by more than any stated margin, and it's otherwise too close to tell if one is within that margin. Signs are counted likewise. A percentage is null where the mean size is within the margin. Agreement between methods doesn't show that they're right.", "quantities": [{"quantity": "the thermal resistivity that 1e20 defects per cm³ add at 300 K, in m K/kW", "methods_and_checks": ["Each value is from VASP's force constants in that method, our T-matrix for one defect, and phono3py's Boltzmann equation, with our own sum over the three lowest branches. HSE06 and PBEsol take part of their force constants from r²SCAN, so the three aren't independent. Scattering by free carriers is left out, and for dopants that give them the measured added resistivity is typically four times r²SCAN's. For other impurities r²SCAN's is typically off by a factor of 1.6, either way. Both missed our pass mark of 1.5. Defects nearly always lower the conductivity, so the tally of signs says little here."], "members": [{"member": "a charge of +2", "note": "In r²SCAN the guest has moved 0.9 Å off the site of the As that it replaces, so it isn't a plain substitution.", "r²SCAN": 28.7, "HSE06": 28.9, "PBEsol": 32.3}, {"member": "a charge of 0", "note": "In r²SCAN the guest has moved 1.3 Å off the site of the As that it replaces, so it isn't a plain substitution, and is more like an interstitial beside a vacancy.", "r²SCAN": 23.2, "HSE06": 23.2, "PBEsol": 27.5}], "agreement": {"all methods": {"on_each_member's_sign": {"agree": 2, "disagree": 0}, "on_each_pair's_order": {"agree": 1, "disagree": 0}}, "HSE06 against r²SCAN": {"on_each_member's_sign": {"agree": 2, "disagree": 0}, "on_each_pair's_order": {"agree": 1, "disagree": 0}, "mean_difference": 0.1, "mean_absolute_difference_as_percent_of_the_mean_size": 0.4, "mean_absolute_difference_in_changes_between_members_as_percent_of_their_mean_size": 3.6}, "PBEsol against r²SCAN": {"on_each_member's_sign": {"agree": 2, "disagree": 0}, "on_each_pair's_order": {"agree": 1, "disagree": 0}, "mean_difference": 3.95, "mean_absolute_difference_as_percent_of_the_mean_size": 15.2, "mean_absolute_difference_in_changes_between_members_as_percent_of_their_mean_size": 12.7}}}, {"quantity": "the fall in the conductivity, as a mean over directions, at 300 K with 1e20 defects per cm³, in per cent", "methods_and_checks": ["Each value is from VASP's force constants in that method, our T-matrix for one defect, and phono3py's Boltzmann equation, with our own sum over the three lowest branches. HSE06 and PBEsol take part of their force constants from r²SCAN, so the three aren't independent. Scattering by free carriers is left out, and for dopants that give them the measured added resistivity is typically four times r²SCAN's. For other impurities r²SCAN's is typically off by a factor of 1.6, either way. Both missed our pass mark of 1.5. Defects nearly always lower the conductivity, so the tally of signs says little here."], "members": [{"member": "a charge of +2", "note": "In r²SCAN the guest has moved 0.9 Å off the site of the As that it replaces, so it isn't a plain substitution.", "r²SCAN": 74.1, "HSE06": 74.2, "PBEsol": 69.5}, {"member": "a charge of 0", "note": "In r²SCAN the guest has moved 1.3 Å off the site of the As that it replaces, so it isn't a plain substitution, and is more like an interstitial beside a vacancy.", "r²SCAN": 69.9, "HSE06": 69.8, "PBEsol": 66.0}], "agreement": {"margin": 1.0, "all methods": {"on_each_member's_sign": {"agree": 2, "disagree": 0}, "on_each_pair's_order": {"agree": 1, "disagree": 0}}, "HSE06 against r²SCAN": {"on_each_member's_sign": {"agree": 2, "disagree": 0}, "on_each_pair's_order": {"agree": 1, "disagree": 0}, "mean_difference": 0.0, "mean_absolute_difference_as_percent_of_the_mean_size": 0.1, "mean_absolute_difference_in_changes_between_members_as_percent_of_their_mean_size": 4.8}, "PBEsol against r²SCAN": {"on_each_member's_sign": {"agree": 2, "disagree": 0}, "on_each_pair's_order": {"agree": 1, "disagree": 0}, "mean_difference": -4.25, "mean_absolute_difference_as_percent_of_the_mean_size": 5.9, "mean_absolute_difference_in_changes_between_members_as_percent_of_their_mean_size": 16.7}}}, {"quantity": "the guest's mean stiffness against being moved alone, as a change in per cent from that of the atom that it replaces", "methods_and_checks": ["Each value is from VASP's force constants in that method, our T-matrix for one defect, and phono3py's Boltzmann equation, with our own sum over the three lowest branches. HSE06 and PBEsol take part of their force constants from r²SCAN, so the three aren't independent. Scattering by free carriers is left out, and for dopants that give them the measured added resistivity is typically four times r²SCAN's. For other impurities r²SCAN's is typically off by a factor of 1.6, either way. Both missed our pass mark of 1.5."], "members": [{"member": "a charge of +2", "note": "In r²SCAN the guest has moved 0.9 Å off the site of the As that it replaces, so it isn't a plain substitution.", "r²SCAN": -61.0, "HSE06": -63.0, "PBEsol": -61.0}, {"member": "a charge of 0", "note": "In r²SCAN the guest has moved 1.3 Å off the site of the As that it replaces, so it isn't a plain substitution, and is more like an interstitial beside a vacancy.", "r²SCAN": -53.0, "HSE06": -57.0, "PBEsol": -57.0}], "agreement": {"margin": 2.0, "all methods": {"on_each_member's_sign": {"agree": 2, "disagree": 0}, "on_each_pair's_order": {"agree": 1, "disagree": 0}}, "HSE06 against r²SCAN": {"on_each_member's_sign": {"agree": 2, "disagree": 0}, "on_each_pair's_order": {"agree": 1, "disagree": 0}, "mean_difference": -3.0, "mean_absolute_difference_as_percent_of_the_mean_size": 5.3, "mean_absolute_difference_in_changes_between_members_as_percent_of_their_mean_size": 25.0}, "PBEsol against r²SCAN": {"on_each_member's_sign": {"agree": 2, "disagree": 0}, "on_each_pair's_order": {"agree": 1, "disagree": 0}, "mean_difference": -2.0, "mean_absolute_difference_as_percent_of_the_mean_size": 3.5, "mean_absolute_difference_in_changes_between_members_as_percent_of_their_mean_size": 50.0}}}]}